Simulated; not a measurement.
{"formula": "C15H7BBr4F2N2", "space_group": "C2/c", "property": "effective masses", "method": {"name": "r²SCAN+rVV10 without spin–orbit coupling or phonons, as the bare bands' conductivity masses, averaged over each edge's carriers at 300 K", "program": "The DFT code and BoltzTraP2 26.3.1"}, "notes": ["A carrier's mass is the harmonic mean over directions.", "The distance to the next band is the least at one k-point, among the states within 0.1 eV of the edge.", "A density-of-states mass gives the effective density of states at 300 K, and can lie under the conductivity mass where a band isn't parabolic.", "Coordinates of k are in the reciprocal axes of the conventional cell."], "caution": "The crystal's structure or ground state is in some doubt; see the notes after the results.", "values": {"electron_mass_mₑ": 5.2, "electron_masses_by_direction_mₑ": {"along b": 2.9, "at 6° from a": 7.5, "at 6° from the normal to the ab plane": 10}, "electron_density_of_states_mass_mₑ": 6.6, "effective_density_of_conduction_states_at_300_K_per_cm3": 4.2e+20, "conduction_bottom_at": "near k = (0, 0.58, 0)", "distance_to_the_next_conduction_band_eV": 0.0, "hole_mass_mₑ": 16, "hole_masses_by_direction_mₑ": {"at 11° from the normal to the ab plane": 9.0, "at 11° from a": 18, "along b": 46}, "hole_density_of_states_mass_mₑ": 11, "effective_density_of_valence_states_at_300_K_per_cm3": 9.8e+20, "valence_top_at": "Γ", "distance_to_the_next_valence_band_eV": 0.0}, "structure": {"cell": {"a": 18.638, "b": 11.18, "c": 7.875, "beta": 100.54}, "sites": [["C", "4e", 0, 0.0476, 0.25], ["C", "4e", 0, 0.6663, 0.25], ["C", "4e", 0, 0.797, 0.25], ["C", "8f", 0.0552, 0.015, 0.6918], ["C", "8f", 0.0555, 0.139, 0.6911], ["C", "8f", 0.0655, 0.3973, 0.8017], ["C", "8f", 0.1353, 0.3567, 0.8801], ["C", "8f", 0.1358, 0.4432, 0.3541], ["C", "8f", 0.1791, 0.4572, 0.9129], ["H", "4e", 0, 0.1442, 0.25], ["H", "8f", 0.0974, 0.0334, 0.1421], ["H", "8f", 0.0967, 0.1871, 0.6379], ["H", "8f", 0.1509, 0.2657, 0.9131], ["B", "4e", 0, 0.3949, 0.25], ["N", "8f", 0.0674, 0.4788, 0.2896], ["Br", "8f", 0.1655, 0.2851, 0.3571], ["Br", "8f", 0.2236, 0.036, 0.9751], ["F", "8f", 0.0032, 0.3242, 0.1074]], "relaxed_in": "r²SCAN+rVV10", "starting_structure": "a measured one from the Crystallography Open Database"}, "ground_state": {"method": "r²SCAN+rVV10", "program": "dft", "energy_above_hull_meV_per_atom": 290, "magnetic_order": "none"}, "notes_on_the_results": {"notes": ["The valence band comes within 0.02 eV of its top at a point near k = (0, 0.58, 0) too.", "The remaining notes are on the crystal's structure and ground state.", "Its volume ends 6% smaller than in the measured structure from which it began. The calculation leaves out thermal and zero-point expansion.", "In our tests on crystals of molecules, so narrow a gap in r²SCAN+rVV10 was typically 25 to 40% narrower than HSE06's, which may itself be too narrow."], "on_the_method": {"known_error": "We have no test on crystals of molecules or on bands as narrow as its electrons' and holes', whose masses depend strongly on the functional, and whose real carriers often hop as small polarons."}}, "run_times": {"this_property": ["r²SCAN+rVV10 single point with band energies, 6 runs (62 atoms, 12 k-points): from 21 s (bands at 23 k-points) to 4.0 min (bands at 320 k-points) on 16 vCPUs, summing to 8.2 min.", "BoltzTraP2, band interpolation and Boltzmann transport (62 atoms, 4 bands, 335 irreducible k-points): 2 s on 4 vCPUs (AMD EPYC).", "Together these used 2.2 vCPU-hours."]}}